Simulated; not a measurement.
{"formula": "FeNbS5", "space_group": "P2_1/m", "property": "relaxed structure and formation energy", "method": {"name": "r²SCAN+rVV10", "program": "dft", "known_error": "On layered crystals in our tests, it missed measured formation enthalpies by 0.08 eV per atom and volumes by 1.9% on average. Its competing phases and elements may have used one too. Put on one zero, their energies agreed within 0.13 meV per atom in nine of ten, but about one magnetic run in fifty ended in another state."}, "notes": ["The hull is built from a list of measured and predicted phases of these elements, in the same method. Most of those were relaxed by a learned potential and then loosely by DFT, which in a few left the potential's cell as it was.", "In our tests the cohesive energies of 22 transition metals missed by 0.4 eV per atom on average, and a compound carries its elements' errors in proportion.", "The states at the Fermi level are averaged over about 0.1 eV.", "A label such as S1 counts that element's sites, in the structure's order.", "The formation energy is relative to ferromagnetic bcc Fe, bcc Nb and orthorhombic S₈.", "Our list of phases has no other structure of this formula, so none was compared.", "Without a U, r²SCAN+rVV10 can turn an insulating sulfide or selenide with moments into a metal, as r²SCAN did GaV₄S₈ in our tests, though most such metals had no gap in HSE06 either.", "r²SCAN+rVV10 can give a metal moments that are too large, or that the real one lacks, and can choose the wrong order."], "values": {"formation_energy_eV_per_atom": -0.717, "energy_above_hull_meV_per_atom": 84, "cohesive_energy_eV_per_atom": 4.59, "band_gap_eV": 0.0, "states_at_fermi_level_per_eV_per_atom": 0.21, "unenhanced_sommerfeld_coefficient_mJ_per_K2_per_mol_of_atoms": 0.49, "density_g_per_cm3": 3.85, "volume_Å3_per_atom": 19.04, "magnetic_order": "antiferromagnetic", "kind_of_order_is_decided_in_this_method": true, "net_moment_μB_per_formula_unit": 0.0, "dimensions_of_bonding": 2, "is_polar": false, "nearest_neighbours_Å": {"S–S": 2.06, "Fe–S": 2.26, "Nb–S": 2.49}, "neighbours": {"Fe": "6 S at 2.26 to 2.68 Å [FeS₆ octahedron, uneven bonds, angles 77 to 100°]", "Nb": "8 S at 2.49 to 2.58 Å", "S1": "3 Nb (2 at 2.49 and 1 at 2.58 Å) and 1 Fe at 2.68 Å", "S2": "3 Fe (1 at 2.26 and 2 at 2.38 Å)", "S3 and S4": "1 S at 2.06 Å and 2 Nb at 2.52 to 2.53 Å", "S5": "2 Fe at 2.40 Å and 1 Nb at 2.58 Å"}, "shortest_distances_of_other_pairs_Å": {"Fe–Fe": 3.09, "Nb–Nb": 3.37, "Fe–Nb": 3.95}, "lowest_mixture_of_other_formulas": [{"formula": "NbS3", "space_group": "P2_1/m", "share_of_atoms": 0.571, "formation_energy_eV_per_atom": -0.973, "structure_is_from": "the Materials Project"}, {"formula": "FeS2", "space_group": "Pnnm", "share_of_atoms": 0.429, "formation_energy_eV_per_atom": -0.57, "structure_is_from": "the Materials Project"}], "energy_above_that_mixture_meV_per_atom": 84}, "structure": {"cell": {"a": 8.706, "b": 3.371, "c": 10.166, "beta": 116.69}, "sites": [["Fe", "2e", 0.0731, 0.25, 0.4137], ["Nb", "2e", 0.7751, 0.25, 0.8599], ["S", "2e", 0.0094, 0.25, 0.1301], ["S", "2e", 0.1426, 0.25, 0.6568], ["S", "2e", 0.3454, 0.25, 0.0257], ["S", "2e", 0.4648, 0.25, 0.2529], ["S", "2e", 0.733, 0.25, 0.5918]], "relaxed_in": "r²SCAN+rVV10", "before_relaxation": {"source": "a guess, made by putting other elements into a known structure and scaling its cell", "space_group": "P2_1/m", "cell": {"a": 8.996, "b": 3.43, "c": 10.147, "beta": 116.25}, "sites": [["Fe", "2e", 0.0714, 0.25, 0.3939], ["Nb", "2e", 0.7697, 0.25, 0.8629], ["S", "2e", 0.0179, 0.25, 0.1343], ["S", "2e", 0.1363, 0.25, 0.6488], ["S", "2e", 0.3328, 0.25, 0.0052], ["S", "2e", 0.466, 0.25, 0.2548], ["S", "2e", 0.7271, 0.25, 0.588]]}}, "notes_on_the_results": {"notes": ["DFT reaches this structure both by itself and after a learned potential has taken the relaxation's first steps. No distortion of lower symmetry was looked for, except any that an order of spins or orbitals brings, so the crystal may be unstable against one.", "Through its 6 S, Fe shares edges with 4 Fe and 2 Nb, and a corner with 1 Nb. Through its 8 S, Nb shares faces with 2 Nb, edges with 2 Fe and 2 Nb, and a corner with 1 Fe.", "The strongest bonds, judged by their lengths, form layers, and the shortest contact between those is S–S at 3.18 Å.", "The FeS₂ in the mixture lies 7 meV per atom below its usual form, which is in space group Pa-3 (COD 7700358).", "It has no gap, as the valence and conduction bands overlap, by at least 0.39 eV."]}, "run_times": {"relaxation_and_ground_state": ["The learned potential PET-OMat, first guess at the structure, which DFT may not use (14 atoms): 15 s on 4 vCPUs (Intel Xeon).", "r²SCAN+rVV10 single point, 2 runs (14 atoms, 40 k-points, spin-polarised): 21 to 22 s each on 4 vCPUs (AMD EPYC).", "r²SCAN+rVV10 single point, 36 runs (light settings): from 6 s (14 atoms, 140 k-points) to 65 s (56 atoms, 36 k-points, spin-polarised) on 16 vCPUs (AMD EPYC), summing to 13 min.", "r²SCAN+rVV10 relaxation, 5 runs (spin-polarised): from 89 s (14 atoms, 320 k-points, 2 steps) to 4.6 min (14 atoms, 140 k-points, 12 steps) on 16 vCPUs (AMD EPYC), summing to 13 min.", "r²SCAN+rVV10 relaxation, 20 runs: from 14 s (14 atoms, 60 k-points, spin-polarised, 6 steps) to 3.9 min (28 atoms, 72 k-points, spin-polarised, 14 steps) on 16 vCPUs (AMD EPYC), summing to 22 min.", "r²SCAN+rVV10 single point, 8 runs (spin-polarised, light settings): from 19 s (14 atoms, 144 k-points) to 5.2 min (28 atoms, 72 k-points) on 16 vCPUs (AMD EPYC), summing to 8.8 min.", "r²SCAN+rVV10 single point (14 atoms, 40 k-points, spin-polarised): 55 s on 4 vCPUs (AMD EPYC).", "r²SCAN+rVV10 single point with band energies, 2 runs (28 atoms, 160 k-points, spin-polarised): 39 s (bands at 13 k-points) and 1.7 min (bands at 150 k-points) on 16 vCPUs (AMD EPYC).", "Together these used 16 vCPU-hours."]}}